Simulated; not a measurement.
{"formula": "CuAuSi", "space_group": "F-43m", "property": "orbital make-up of the electronic states", "method": {"name": "r²SCAN, with Löwdin's projections of the states", "program": "our DFT code", "known_error": "In our tests on 61 crystals, our DFT code and VASP agreed within 0.05 eV on a centre and 1 point on a share nine times in ten, but another choice of orbitals often changes a share by 10 to 60% of itself, and typically moves a centre by 0.1 eV, or by 0.3 for an early metal's d and 0.7 for a metal's p."}, "notes": ["Our DFT code projects the states on free atoms' orbitals, made orthogonal by Löwdin's method, and our own script averages over energy, so counts and shares are approximate.", "A shell's centre is the mean energy of the middle 80% of its filled states, over all its element's atoms, and its marks are the means around their 10% and 90% points. Its count includes its share of the bonds, so a formally empty shell has one too.", "Energies are from the Fermi level, and states are counted down to −12 eV, or −17 for Si 3p. A shell may have gaps between its marks, so its centre is a mean and needn't be a level. Weight in a distant band can pull a mark far out, and the centre too.", "Densities of states are of both spins, and are converged to about 5%, except beside narrow peaks and in dips. Those at the Fermi level are averaged over about 0.1 eV, so beside a steep edge they take in its tail.", "The rest of the states lies in shells that aren't named, such as most elements' outer s, or in no orbital, as between the atoms. Most metals' empty p shells aren't projected on, so their neighbours' counts and shares take in part of that weight.", "These states are calculated without spin–orbit coupling, which would split Au 5d."], "structure": {"cell": {"a": 5.744}, "sites": [["Cu", "4a", 0, 0, 0], ["Au", "4b", 0.5, 0.5, 0.5], ["Si", "4c", 0.25, 0.25, 0.25]], "relaxed_in": "r²SCAN", "starting_structure": "a calculated one from the Open Quantum Materials Database"}, "values": {"filled_shells": {"Cu 3d": {"electrons_per_atom": 9.7, "centre_eV": -3.32, "lower_mark_eV": -4.6, "upper_mark_eV": -2.3}, "Au 5d": {"electrons_per_atom": 9.6, "centre_eV": -5.71, "lower_mark_eV": -7.1, "upper_mark_eV": -3.3}, "Si 3p": {"electrons_per_atom": 3.3, "centre_eV": -4.26, "lower_mark_eV": -7.2, "upper_mark_eV": -0.6}}, "states_at_the_fermi_level_per_eV_per_atom": 0.35, "mean_states_per_eV_per_atom_in_ranges_from_the_fermi_level": {"−1.5 to 0 eV": 0.42, "−0.3 to 0 eV": 0.36, "0 to 0.3 eV": 0.34, "0 to 1.5 eV": 0.3}, "shares_at_the_fermi_level_percent": {"Si 3p": 49, "Au 5d": 14, "Cu 3d": 13, "the rest": 24}, "states_at_the_fermi_level_per_eV_per_atom_of_its_element": {"Cu 3d": 0.14, "Au 5d": 0.15, "Si 3p": 0.52}}, "ground_state": {"method": "r²SCAN", "program": "our DFT code", "energy_above_hull_meV_per_atom": 73, "magnetic_order": "none"}, "notes_on_the_results": {"notes": ["Within 1.5 eV of the Fermi level the density of states, per eV and atom and averaged over about 0.1 eV, is highest (0.51) at the lower end of that range. Within 1.5 eV of the Fermi level it is lowest (0.25) at the upper end of that range."]}, "run_times": {"this_property": ["Our DFT code, r²SCAN single point with density of states (3 atoms, 11×11×11 k-mesh, 20×20×20 k-mesh for the density of states): 29 s on 4 vCPUs (Intel Xeon)."]}}